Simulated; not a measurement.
{"formula": "Cu2HgIn2S5", "space_group": "Cm", "property": "electronic permittivity and Born charges", "method": {"name": "HSE06 perturbation theory, with the ions held, on the structure from r²SCAN", "program": "dft", "known_error": "In our tests of HSE06 on 19 crystals without moments, the electronic permittivity was typically 2% from the measured one, and at worst 35% too low."}, "notes": ["HSE06, or a U, can also open a gap in a crystal that is really a metal, and an insulator's response then doesn't apply to it.", "The structure's stability wasn't tested in HSE06.", "The remaining notes are on the crystal's structure and ground state.", "The ground state's two gaps alone don't show whether spin–orbit coupling has inverted the bands.", "r²SCAN puts Cu's and Ag's filled d levels too high, so such a compound's gap is typically 0.6 to 1.1 eV too narrow, and can close."], "caution": "Some of these results are doubtful; see the notes after them.", "values": {"electronic_permittivity": null, "refractive_index": null, "principal_refractive_indices": null, "birefringence": null, "reflectance_below_the_gap": null, "electronic_polarisability_Å3_per_formula_unit": null, "electronic_permittivity_tensor": null, "born_charges_e": null}, "structure": {"cell": {"a": 20.693, "b": 3.966, "c": 5.594, "beta": 105.4}, "sites": [["Cu", "2a", 0, 0, 0], ["Cu", "2a", 0.1904, 0, 0.1943], ["Hg", "2a", 0.4031, 0, 0.4162], ["In", "2a", 0.5949, 0, 0.6054], ["In", "2a", 0.7924, 0, 0.8068], ["S", "2a", 0.0946, 0, 0.3321], ["S", "2a", 0.2857, 0, 0.526], ["S", "2a", 0.4997, 0, 0.7936], ["S", "2a", 0.6939, 0, 0.9818], ["S", "2a", 0.9012, 0, 0.1216]], "relaxed_in": "r²SCAN", "starting_structure": "a calculated one, made by putting other elements into a structure from the Materials Project or the Crystallography Open Database and relaxing it with the learned potential PET-OMat"}, "ground_state": {"method": "r²SCAN", "program": "dft", "energy_above_hull_meV_per_atom": 13, "magnetic_order": "none"}, "notes_on_the_results": {"notes": ["The numbers that follow are only as calculated, and are too unsure to count as results. The response to a field didn't converge with the k-points of our usual mesh, and no finer one was run.", "Electronic permittivity ε∞, with the ions held: 6.67 along b, and from 6.90 to 7.15 in the plane of a and c, with a mean of 6.91. Well below the gap and above the vibrations, the mean gives a refractive index of 2.628, and the birefringence is 0.092.", "Born charges in e, as means over directions, with their range over an element's sites: Cu +0.93 to +0.94, Hg +2.56, In +2.87 to +2.97, S −2.22 to −1.87.", "The crystal has no gap in r²SCAN, and a separate run found one of 0.75 eV in HSE06. Band gap in HSE06, with spin–orbit coupling: 0.74 eV, against 0.75 eV without it.", "Where the gap without exact exchange is narrow or closed, as it is here, HSE06's electronic permittivity can be far off."]}, "run_times": {"this_property": ["HSE06 single point (10 atoms, 40 k-points): 25 s on 16 vCPUs (AMD EPYC).", "HSE06 DFPT permittivity and Born charges with their ground state (10 atoms, 40 k-points): 2.2 h on 16 vCPUs (AMD EPYC).", "Together these used 36 vCPU-hours."]}}